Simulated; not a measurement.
{"formula": "Sr3AgBiO6", "space_group": "R-3c", "property": "dielectric response", "method": {"name": "r²SCAN perturbation theory, at 0 K", "program": "dft", "known_error": "In our tests of r²SCAN on salts of Pb or Bi, without spin–orbit coupling, the static permittivity was typically 17% from the measured one and up to 68% (12 crystals), and no electronic permittivity under 10 was compared with a measurement."}, "notes": ["The indices and the reflectance, at normal incidence, hold well below the gap and above the vibrations, and the polarisability is by Clausius and Mossotti's relation. A single permittivity is a mean over directions, and the single index and the reflectance follow from the mean electronic permittivity. The principal indices are listed lowest first, and the birefringence is their spread.", "Tensors have x along a and y in the plane of a and b, and a Born tensor is that of the atom at its site's listed position, with a row for each direction of the field.", "The listed frequencies are harmonic, at Γ and transverse, with each degenerate set given once. Stability away from Γ wasn't calculated.", "The remaining notes are on the crystal's structure and ground state.", "r²SCAN puts Cu's and Ag's filled d levels too high, so such a compound's gap is typically 0.8 to 1.5 eV too narrow, and can close."], "values": {"static_permittivity": 15.3, "electronic_permittivity": 4.1, "ionic_permittivity": 11.2, "refractive_index": 2.02, "principal_refractive_indices": [1.993, 1.993, 2.086], "birefringence": 0.094, "reflectance_below_the_gap": 0.115, "electronic_polarisability_Å3_per_formula_unit": 20.7, "static_permittivity_tensor": [[16.2, 0, 0], [0, 16.2, 0], [0, 0, 13.6]], "electronic_permittivity_tensor": [[3.97, 0, 0], [0, 3.97, 0], [0, 0, 4.35]], "born_charges_e": [{"site": "Ag", "mean": 1.12, "tensor": [[0.71, 0, 0], [0, 0.71, 0], [0, 0, 1.94]]}, {"site": "Sr", "mean": 2.56, "tensor": [[2.53, 0, 0], [0, 2.72, 0.34], [0, 0.23, 2.44]]}, {"site": "Bi", "mean": 4.25, "tensor": [[3.95, 0.03, 0], [-0.03, 3.95, 0], [0, 0, 4.85]]}, {"site": "O", "mean": -2.18, "tensor": [[-1.83, 0.31, -0.13], [0.2, -2.35, 0.29], [-0.17, 0.36, -2.35]]}], "infrared_active_frequencies_cm-1": [49, 85, 90, 111, 128, 146, 176, 184, 213, 216, 250, 266, 296, 350, 476, 489, 515], "permittivity_that_each_adds": [1.24, 0.97, 0.19, 0.0, 0.07, 1.27, 2.03, 0.36, 0.05, 0.13, 0.68, 1.98, 1.21, 0.28, 0.35, 0.11, 0.29], "other_optical_frequencies_cm-1": [45, 99, 102, 115, 116, 140, 142, 151, 156, 161, 173, 184, 187, 208, 276, 315, 319, 345, 372, 383, 487, 510, 525, 576, 581], "highest_polar_longitudinal_frequency_cm-1": 573}, "structure": {"cell": {"a": 9.912, "c": 12.046}, "sites": [["Ag", "6a", 0, 0, 0.25], ["Sr", "18e", 0.3471, 0, 0.25], ["Bi", "6b", 0, 0, 0], ["O", "36f", 0.0297, 0.1893, 0.4013]], "relaxed_in": "r²SCAN", "starting_structure": "a guess, made by putting other elements into another crystal's structure, and relaxing or resizing it with learned potentials"}, "ground_state": {"method": "r²SCAN", "program": "dft", "energy_above_hull_meV_per_atom": 3, "magnetic_order": "none"}, "notes_on_the_results": {"notes": ["Of the 11.2 that the ions add to the mean permittivity, 2.03 comes from the vibration at 176 cm⁻¹ (kinetic energy 72% Sr and 18% O), 1.98 from that at 266 cm⁻¹ (87% O) and 1.27 from that at 146 cm⁻¹ (56% Sr, 31% Bi and 11% O). The lowest vibration that adds 0.1 or more is at 49 cm⁻¹ (73% Ag and 15% Bi), and adds 1.24. The polar vibrations' mean frequency, weighted by what each adds and taken over inverse squares, is 113 cm⁻¹.", "The lowest optical vibration's kinetic energy is 94% Ag, and the highest one's 100% O.", "The structure's symmetry forbids piezoelectricity."]}, "run_times": {"this_property": ["r²SCAN DFPT Γ-point phonons, permittivity and Born charges with their ground state (22 atoms, 54 k-points, further k-points of its own for the field's response): 3.3 min on 16 vCPUs (Intel Xeon)."]}}